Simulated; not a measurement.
{"formula": "YSbO4", "space_group": "P2_1/c", "property": "band gap", "method": {"name": "HSE06, without phonons or spin–orbit coupling, but for the values that name the coupling", "program": "dft"}, "notes": ["HSE06's band edges were sought on its k-mesh, at points where the ground state's bands lie at or near their edges, and where its own levels pointed to a narrower gap. So a place that symmetry doesn't fix is usually taken from those bands, and is only rough.", "The change that spin–orbit coupling makes to the gap is from HSE06 made self-consistent with it.", "Coordinates of k are in the reciprocal axes of the conventional cell."], "structure": {"cell": {"a": 7.585, "b": 5.345, "c": 7.482, "beta": 98.85}, "sites": [["Y", "4e", 0.1457, 0.2253, 0.3903], ["Sb", "4e", 0.3368, 0.7313, 0.1935], ["O", "4e", 0.1144, 0.5237, 0.1745], ["O", "4e", 0.1776, 0.0095, 0.1203], ["O", "4e", 0.3304, 0.6213, 0.9395], ["O", "4e", 0.4338, 0.0929, 0.8068]], "relaxed_in": "r²SCAN", "starting_structure": "a calculated one from the Alexandria database"}, "values": {"band_gap_eV": 4.35, "gap_type": "indirect", "valence_top_at": "near k = (0.27, 0, −0.52)", "conduction_bottom_at": "Γ", "least_direct_gap_eV": 4.46, "least_direct_gap_at": "Γ", "band_gap_with_spin_orbit_eV": 4.36, "least_direct_gap_with_spin_orbit_eV": 4.46}, "ground_state": {"method": "r²SCAN", "program": "dft", "energy_above_hull_meV_per_atom": 0, "band_gap_eV": 3.33, "band_gap_with_spin_orbit_eV": 3.33, "magnetic_order": "none"}, "notes_on_the_results": {"on_the_method": {"known_error": "In our tests on crystals other than halides to which it gave 4 to 6 eV, HSE06 missed 14 measured band gaps by 0.4 eV on average, nearly always too narrow, and 28 edges of absorption by as much, either way."}}, "run_times": {"this_property": ["HSE06 single point with band energies, 2 runs (24 atoms, bands at 1 k-point): 24 s (18 k-points) and 28 s (16 k-points) on 16 vCPUs (AMD EPYC).", "HSE06+SOC single point with band energies (24 atoms, 18 k-points, bands at 1 k-point): 2.2 min on 32 vCPUs (AMD EPYC).", "Together these used 84 vCPU-minutes."]}}